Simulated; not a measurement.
{"formula": "MgBeTe2", "space_group": "I-42d", "property": "quasiparticle band gap", "method": {"name": "G₀W₀ from r²SCAN, without phonons or spin–orbit coupling, but for the values that name the coupling", "program": "dft", "known_error": "In our tests on 16 semiconductors with heavy atoms, none an oxide, G₀W₀ from r²SCAN missed the measured band gap by 0.2 eV on average without spin–orbit coupling, and by 0.13 with it."}, "notes": ["For the gap with spin–orbit coupling, each band edge is moved as the coupling moves it in r²SCAN.", "Excitons absorb light below this gap: by some tens of meV in a covalent semiconductor, by up to several tenths of an eV in an oxide, and by 1 to 4 eV where molecular ions or separate groups, such as NO₂⁻ or VO₄³⁻, hold them.", "The DFT code gives the quasiparticle levels, and our own scripts extrapolate them in plane waves and k-points and interpolate them onto a denser mesh of k-points."], "values": {"band_gap_eV": 3.53, "gap_type": "direct", "valence_top_at": "Γ", "conduction_bottom_at": "Γ", "least_direct_gap_eV": 3.53, "numerical_error_eV": 0.07, "quasiparticle_weight_at_valence_top": 0.79, "quasiparticle_weight_at_conduction_bottom": 0.81, "gap_between_the_same_states_in_r²SCAN_eV": 2.54, "gap_between_the_same_states_with_bare_exchange_eV": 7.8, "band_gap_with_spin_orbit_eV": 3.28, "least_direct_gap_with_spin_orbit_eV": 3.28}, "structure": {"cell": {"a": 6.129, "c": 11.684}, "sites": [["Mg", "4a", 0, 0, 0], ["Be", "4b", 0, 0, 0.5], ["Te", "8d", 0.294, 0.25, 0.125]], "relaxed_in": "r²SCAN+rVV10", "starting_structure": "a calculated one, made by putting other elements into a structure from the Materials Project or the Crystallography Open Database and relaxing it with the learned potential PET-OMat"}, "ground_state": {"method": "r²SCAN+rVV10", "program": "dft", "energy_above_hull_meV_per_atom": 38, "band_gap_eV": 2.47, "band_gap_with_spin_orbit_eV": 2.21, "magnetic_order": "none"}, "notes_on_the_results": {"notes": ["G₀W₀ starts from r²SCAN without rVV10, whose gap on this structure is 2.54 eV.", "On 32 k-points, with the screening and the empty bands cut off at 100 eV, G₀W₀'s gap is an unconverged 3.21 eV. Extrapolating the mesh, from 16 and 32 points, changes that by +0.06 eV. Extrapolating the basis, by runs with harder PAW files and cutoffs of up to 260 eV on a coarser mesh, and by a remainder that is fitted to higher cutoffs in small cells, changes it by +0.26 eV. The numerical error is about ±0.07 eV, mostly from the basis."]}, "run_times": {"this_property": ["G₀W₀@r²SCAN quasiparticle energies with their ground state, 5 runs (8 atoms): from 12 s (4 k-points, 542 bands, 100 eV screening cutoff) to 58 s (32 k-points, 542 bands, 100 eV screening cutoff) on 4 vCPUs (Intel Xeon), summing to 2.9 min.", "G₀W₀@r²SCAN quasiparticle energies with their ground state (8 atoms, 4 k-points, 2,135 bands, 260 eV screening cutoff): 23 s on 16 vCPUs (AMD EPYC).", "r²SCAN+rVV10 single point with band energies (8 atoms, 75 k-points, bands at 6 k-points): 11 s on 4 vCPUs (Intel Xeon Platinum 8488C).", "r²SCAN single point, 2 runs (8 atoms): 5 s (75 k-points) and 13 s (200 k-points) on 4 vCPUs.", "r²SCAN single point with band energies, 2 runs (8 atoms, 75 k-points): 6 s (bands at 3 k-points) and 23 s (bands at 49 k-points) on 4 vCPUs (Intel Xeon).", "r²SCAN+SOC single point with band energies (8 atoms, 75 k-points, with a search for the band edges over many further k-points): 51 s on 4 vCPUs (Intel Xeon Platinum 8488C).", "Together these used 25 vCPU-minutes."]}}